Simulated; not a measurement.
{"material": "amorphous Ge₃₈Se₅₇S₅", "family": "selector and phase-change alloys", "design": {"base": "Se", "second": "Ge", "second_percent": 38, "third": "S", "third_percent": 5, "fourth": null, "fourth_percent": 0}, "nominal_atomic_percent": {"Ge": 38.0, "S": 5.0, "Se": 57.0}, "method": "One cell of this glass, which learned potentials quenched from the melt and DFT then relaxed. One cell's values scatter about the glass's. The melts were cooled under a load, which was chosen to bring six trial glasses near their measured densities. So fast a quench leaves more disorder than a real glass has, and the composition may really crystallise or unmix. VASP then calculated the cells in r²SCAN+rVV10 at one k-point, without spin. A cell counts as relaxed if no force is over 0.15 eV/Å. A learned potential proposes how the ions follow a strain or a field, and directions in which it slides are pinned. That can leave one cell's modulus a fifth too high. The moduli are Voigt's averages, an upper bound. Neighbours are counted within 0.4 Å of the sum of their covalent radii but not across four-membered rings, and their means are over the atoms. The mean bond length averages each kind of bond's median. The formation energy is from the elements' crystals and molecules, whose runs had their own cutoff and k-meshes, with no correction. The electrons' responses are plain r²SCAN's. The spectrum is of independent electrons on a finer mesh, with the empty bands raised by HSE06's shift. Tauc's line is fitted where α is 100,000 to 400,000 per cm. The index is at 1550 nm, from that spectrum alone. The index leaves out the defects' absorption, below the Tauc gap or under 0.25 eV in r²SCAN. A nearly gapless cell's index can be a fifth from the others'.", "check_against_measurements": {"summary": "Against measurements on chalcogenide films and glasses, this method's mean error, and its root-mean-square error in a change, were: density 3% low and 4% (32 cases, and 1 with no value); Young's modulus 14% low and 20% (32 cases); index 7% high and 11% (18 cases); dielectric constant κ 4% high and 24% (8 cases, and 2 with no value); Tauc gap 22% low and 29% (27 cases). Over amorphous materials of all sorts, they were 1% high and 2% for 50 bond lengths, and 1% high and 13% for 53 coordination numbers. Between like materials the Tauc gap did no better than predicting no change. There were too few cases to judge dielectric constant κ. No formation energy or thermal conductivity was compared.", "properties": {"density": {"bar": "met", "least_change_taken_as_resolved": "10%"}, "Young's modulus": {"bar": "missed, with an error in a change of 20%, against a bar of 13% and 44% for predicting no change", "least_change_taken_as_resolved": "22%"}, "refractive index": {"bar": "missed, with an error in a change of 11%, against a bar of 3.5% and 22% for predicting no change", "least_change_taken_as_resolved": "13%"}, "mean bond length": {"bar": "missed, with an error in a change of 2.7% among films, against a bar of 2% and 22% for predicting no change", "least_change_taken_as_resolved": "4%"}, "mean coordination number": {"bar": "missed, with an error in a change of 13% (15% among films), against a bar of 10% and 69% for predicting no change", "least_change_taken_as_resolved": "17%"}}, "failed": {"Tauc gap, between like materials": "an error in a change of 29%, against a bar of 9% and 24% for predicting no change"}}, "atoms_in_the_cell": {"Ge": 38, "S": 5, "Se": 57}, "density_g_per_cm3": 4.281, "youngs_modulus_gpa": 20.164, "mean_coordination": 2.74, "mean_bond_length_angstrom": 2.384, "formation_energy_ev_per_atom": -0.198, "static_dielectric_constant": 10.624, "refractive_index": 2.687, "tauc_gap_ev": 1.41, "bulk_modulus_gpa": 14.437, "shear_modulus_gpa": 7.956, "electronic_dielectric_constant": 7.058, "hse06_gap_between_levels_at_gamma_ev": 1.052, "failures": [], "structure_from_the_learned_potential": {"cubic_cell_side_angstrom": 14.041, "positions_angstrom": {"Ge": [[2.528, 8.091, 11.099], [3.85, 6.2, 5.16], [6.675, 6.393, 10.685], [2.4, 8.568, 7.466], [10.129, 9.279, 3.346], [7.975, 9.841, 12.776], [12.663, 11.862, 11.968], [5.308, 5.795, 1.951], [9.012, 1.505, 5.606], [6.152, 8.741, 11.437], [10.852, 9.431, 6.038], [8.968, 6.906, 8.84], [1.264, 0.509, 7.974], [13.493, 11.593, 6.996], [12.4, 1.815, 11.541], [7.477, 0.714, 8.763], [0.876, 4.819, 3.349], [7.308, 8.618, 2.312], [1.428, 11.732, 0.729], [13.452, 0.589, 0.483], [3.891, 10.703, 3.294], [7.834, 12.321, 1.706], [5.183, 4.209, 13.449], [13.689, 7.258, 11.573], [1.511, 0.91, 13.027], [3.737, 13.46, 9.4], [5.324, 1.071, 11.576], [8.613, 9.361, 9.245], [12.542, 7.418, 8.093], [12.276, 5.859, 2.437], [8.615, 1.174, 2.077], [2.141, 2.934, 5.959], [2.364, 11.777, 5.66], [10.954, 3.211, 0.583], [11.373, 0.691, 8.199], [12.91, 9.073, 0.455], [4.849, 3.078, 7.988], [9.315, 12.273, 6.557]], "S": [[3.407, 7.481, 9.164], [3.593, 4.955, 0.812], [4.326, 12.344, 4.956], [12.157, 7.434, 13.171], [0.48, 1.671, 11.061]], "Se": [[3.846, 1.407, 6.428], [11.634, 10.968, 0.055], [6.767, 6.225, 8.279], [0.097, 5.21, 1.159], [11.733, 9.633, 8.402], [7.152, 10.759, 3.35], [12.072, 3.873, 12.668], [12.246, 1.939, 2.101], [4.326, 8.351, 6.01], [9.501, 13.227, 8.786], [4.08, 9.24, 12.468], [5.052, 8.133, 1.921], [8.606, 7.394, 3.855], [4.923, 4.862, 11.191], [12.581, 5.965, 9.945], [1.644, 6.22, 12.242], [5.027, 1.896, 13.747], [11.562, 14.024, 12.871], [3.647, 12.138, 1.195], [1.205, 9.331, 0.593], [0.49, 9.294, 10.684], [10.542, 6.361, 7.102], [0.743, 13.532, 5.712], [12.418, 8.253, 2.739], [1.076, 12.482, 12.501], [0.249, 2.704, 7.325], [1.995, 2.795, 3.612], [7.557, 1.594, 10.931], [7.845, 13.51, 5.232], [7.246, 11.988, 13.491], [8.032, 2.628, 7.446], [3.69, 1.905, 10.029], [2.388, 10.9, 7.968], [13.093, 13.265, 8.892], [5.639, 4.996, 4.178], [2.96, 4.944, 7.003], [6.482, 0.176, 2.242], [8.896, 8.55, 0.539], [11.399, 11.894, 5.49], [12.835, 4.94, 4.547], [8.486, 10.049, 6.794], [5.841, 13.334, 7.995], [7.06, 5.135, 0.507], [9.015, 5.952, 11.045], [4.661, 12.904, 11.646], [9.988, 13.277, 2.12], [2.162, 6.775, 3.625], [6.337, 9.996, 9.457], [8.908, 2.2, 14.017], [11.029, 2.452, 9.695], [10.209, 5.245, 1.561], [0.353, 7.546, 6.546], [11.37, 1.415, 5.954], [9.786, 10.103, 11.201], [1.473, 10.337, 4.086], [8.842, 2.888, 3.726], [13.911, 12.918, 2.08]]}}, "structure_relaxed_by_dft": {"cubic_cell_side_angstrom": 14.225, "positions_angstrom": {"Ge": [[2.586, 8.265, 11.191], [3.857, 6.241, 5.121], [6.784, 6.636, 10.739], [2.454, 8.627, 7.55], [10.189, 9.417, 3.607], [7.991, 9.939, 12.964], [12.661, 11.946, 12.326], [5.392, 5.888, 1.865], [9.294, 1.407, 5.721], [6.241, 8.992, 11.471], [10.916, 9.375, 6.197], [9.184, 7.402, 9.071], [1.288, 0.545, 8.032], [13.622, 11.598, 7.189], [12.526, 1.719, 11.726], [7.841, 0.717, 8.892], [0.828, 4.938, 3.364], [7.348, 8.748, 2.317], [1.416, 11.947, 0.754], [13.595, 0.624, 0.532], [3.816, 10.78, 3.284], [7.877, 12.488, 1.671], [5.268, 4.351, 13.468], [13.914, 7.425, 11.769], [1.438, 0.913, 13.238], [3.724, 13.662, 9.48], [5.369, 1.091, 11.592], [9.094, 9.981, 9.417], [12.794, 7.594, 8.312], [12.391, 5.989, 2.465], [8.759, 1.154, 2.146], [2.096, 3.056, 6.049], [2.34, 11.876, 5.736], [11.122, 3.247, 0.629], [11.532, 0.452, 8.382], [13.089, 9.224, 0.562], [5.11, 2.315, 7.924], [9.423, 12.238, 6.569]], "S": [[3.478, 7.585, 9.271], [3.688, 5.011, 0.717], [4.337, 12.353, 5.016], [12.368, 7.638, 13.365], [0.44, 1.638, 11.241]], "Se": [[3.552, 1.224, 6.331], [11.846, 11.155, 0.366], [7.006, 6.594, 8.361], [0.03, 5.351, 1.171], [11.837, 9.785, 8.653], [7.201, 10.916, 3.313], [12.199, 3.809, 12.832], [12.422, 1.981, 2.149], [4.319, 8.391, 6.034], [9.609, 13.148, 8.905], [4.124, 9.485, 12.5], [5.069, 8.223, 2.007], [8.679, 7.483, 3.833], [5.053, 5.001, 11.205], [12.785, 6.108, 10.165], [1.714, 6.45, 12.457], [5.057, 2.007, 13.728], [11.672, 14.175, 13.134], [3.635, 12.329, 1.231], [1.202, 9.539, 0.625], [0.52, 9.429, 10.779], [10.81, 6.585, 7.297], [0.676, 13.601, 5.885], [12.525, 8.376, 2.817], [0.986, 12.683, 12.733], [0.227, 2.769, 7.423], [1.911, 2.899, 3.686], [7.659, 1.547, 11.076], [8.038, 13.659, 5.326], [7.222, 12.1, 13.678], [8.455, 2.628, 7.58], [3.681, 1.942, 10.077], [2.447, 10.973, 8.032], [13.298, 13.313, 9.089], [5.661, 5.065, 4.099], [3.151, 4.967, 6.989], [6.593, 0.21, 2.21], [8.844, 8.603, 0.505], [11.581, 11.943, 5.649], [12.982, 5.086, 4.575], [8.558, 10.057, 6.521], [5.878, 13.992, 8.014], [7.13, 5.304, 0.347], [9.073, 6.203, 11.226], [4.692, 13.093, 11.683], [10.062, 13.391, 2.135], [2.172, 6.857, 3.593], [6.632, 10.354, 9.608], [9.049, 2.256, 0.076], [11.151, 2.257, 9.849], [10.351, 5.301, 1.568], [0.395, 7.651, 6.683], [11.626, 1.189, 6.122], [9.97, 10.106, 11.717], [1.386, 10.477, 4.158], [9.106, 2.809, 3.84], [14.159, 13.196, 2.151]]}}, "run_times": ["melt and quench on a learned NEP in LAMMPS, and an anneal on PET-MAD-S 1.6, 6 runs (100 atoms): 1,084 to 1,241 s each on 4 vCPUs (AMD EPYC).", "r²SCAN+rVV10 relaxation in VASP, 6 runs (100 atoms): 695 to 1,880 s each on 16 vCPUs (AMD EPYC, Intel Xeon).", "r²SCAN response to a field in VASP, 4 runs (100 atoms): 1,166 to 2,635 s each on 16 vCPUs (AMD EPYC, Intel Xeon).", "r²SCAN+rVV10 force constants in VASP, 4 runs (100 atoms): 455 to 734 s each on 16 vCPUs (AMD EPYC, Intel Xeon).", "r²SCAN+rVV10 elastic constants in VASP, 6 runs (100 atoms): 869 to 1,603 s each on 16 vCPUs (AMD EPYC, Intel Xeon).", "HSE06 levels in VASP, 4 runs (100 atoms): 156 to 237 s each on 16 vCPUs (AMD EPYC, Intel Xeon).", "r²SCAN optical spectrum in VASP, 4 runs (100 atoms): 372 to 556 s each on 16 vCPUs (AMD EPYC, Intel Xeon)."]}